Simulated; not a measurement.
{"material": "amorphous Ta₅₉Sr₁₈Zr₁₈Si₅ oxide", "nominal_atomic_percent": {"O": 67.9, "Si": 1.61, "Sr": 5.78, "Ta": 18.94, "Zr": 5.78}, "how_its_cells_were_made": "The learned potential PET-MAD-S 1.6 cooled 6 melts of about 101 atoms (starting temperature 3800 to 4500 K) at 83 to 99 K/ps, with its pressure corrected to DFT's, to 45% of their starting temperature, and then to 300 K in a few ps. VASP, in r²SCAN+rVV10 without spin, then relaxed each glass's atoms and volume at 0 K. Springs kept the hot anions from pairing. So fast a quench leaves more disorder than a real glass has, and the composition may really crystallise or unmix.", "cell": "Number 3 of 6. One cell's values scatter about the glass's.", "atoms_in_the_cell": {"O": 70, "Si": 2, "Sr": 6, "Ta": 20, "Zr": 5}, "structure": {"method": "A learned potential's quench, last relaxed in r²SCAN+rVV10 by our DFT code.", "cubic_cell_side_angstrom": 11.49, "positions_angstrom": {"O": [[6.13, 4.5, 1.9], [1.91, 9.33, 9.69], [3.93, 7.09, 3.83], [8.84, 3.35, 2.07], [4.61, 8.54, 1.44], [9.73, 9.2, 4.88], [2.09, 5.14, 3.6], [7.27, 10.48, 5.19], [9.1, 6.12, 4.25], [1.72, 7.09, 11.37], [4.67, 4.64, 4.98], [3.57, 11.18, 8.52], [1.81, 2.93, 4.95], [10.59, 11.24, 6.19], [2.97, 10.55, 2.99], [11.23, 9.23, 1.41], [5.09, 8.83, 4.99], [4.62, 1.56, 6.68], [7.72, 9.67, 1.56], [11.11, 4.68, 2.23], [6.66, 6.52, 3.59], [2.15, 8.29, 2.64], [2.26, 4.03, 10.97], [2.25, 6.13, 5.89], [8.63, 5.79, 1.37], [7.1, 7.97, 6.08], [0.2, 7.28, 9.26], [10.78, 5.53, 11.08], [9.48, 5.96, 7.14], [0.03, 7.08, 3.92], [5.82, 0.48, 0.6], [11.16, 1.32, 9.04], [9.42, 0.15, 3.33], [0.43, 10.28, 3.95], [11.26, 7.75, 6.4], [4.75, 6.74, 11.01], [6.9, 5.5, 6.52], [2.87, 6.04, 9.17], [3.0, 3.85, 7.24], [7.7, 3.64, 4.28], [4.38, 10.28, 10.83], [1.91, 1.2, 7.54], [2.02, 0.75, 10.62], [1.95, 8.64, 5.26], [5.46, 10.46, 3.11], [4.69, 6.8, 7.21], [1.8, 2.99, 2.23], [0.92, 0.56, 1.58], [7.03, 9.44, 9.97], [8.55, 1.44, 5.42], [5.86, 9.95, 7.3], [0.99, 4.39, 8.8], [10.7, 2.42, 3.86], [8.81, 2.45, 7.97], [8.77, 8.58, 8.07], [1.99, 9.69, 0.53], [9.47, 8.42, 10.95], [8.69, 0.06, 9.79], [5.84, 0.48, 9.44], [3.7, 2.17, 9.15], [3.56, 2.14, 0.65], [4.38, 8.41, 9.19], [11.38, 2.87, 0.32], [6.91, 6.61, 9.11], [9.06, 3.16, 10.8], [11.35, 4.6, 5.29], [1.07, 10.08, 7.22], [7.25, 1.27, 2.81], [4.86, 4.52, 9.22], [10.94, 10.15, 9.66]], "Si": [[3.54, 1.17, 7.74], [6.31, 9.41, 5.88]], "Sr": [[6.65, 2.88, 6.51], [3.77, 4.58, 1.51], [9.52, 8.11, 2.62], [11.36, 2.24, 6.63], [2.3, 7.96, 7.62], [6.99, 7.6, 0.26]], "Ta": [[9.01, 9.6, 9.62], [0.88, 5.82, 10.08], [4.93, 6.42, 9.09], [7.56, 5.01, 2.84], [2.97, 4.0, 9.15], [7.87, 6.81, 7.46], [4.1, 9.05, 3.14], [5.46, 10.19, 9.15], [8.75, 2.13, 3.61], [6.69, 11.16, 1.97], [2.89, 4.4, 5.48], [9.42, 1.77, 9.51], [9.97, 4.2, 0.7], [0.6, 3.67, 3.5], [9.11, 11.02, 5.03], [0.16, 9.49, 5.68], [1.92, 7.11, 4.1], [1.2, 10.28, 2.2], [10.47, 6.22, 5.43], [1.58, 2.02, 0.54]], "Zr": [[4.25, 0.84, 10.78], [1.25, 11.19, 8.9], [3.42, 8.47, 11.11], [5.48, 6.59, 5.24], [0.32, 8.75, 10.95]]}}, "density": {"method": "The volume that VASP's r²SCAN+rVV10 gave after the learned potential's quench.", "known_error": "It was 4% from the measured density (root mean square) in 45 oxide glasses and dense films.", "g_per_cm3": 6.32}, "thermal_conductivity": {"method": "Calculated by the harmonic theory of Allen and Feldman, in r²SCAN+rVV10 without spin, by our plane-wave PAW DFT code. That relaxed the cell's atoms again at its volume, to 0.003 eV/Å, and found its force constants by perturbation theory, at 500 eV and Γ. They were interpolated to 4×4×4 wavevectors, with the long-ranged forces of the Born charges. A mode's diffusivity sums its couplings to the others by the heat flux, and we gave that sum's delta function a Gaussian's standard deviation of 1 meV, which is four spacings of the lower half of the modes. The modes have Bose–Einstein statistics, and the structure is frozen at every temperature. Anharmonicity, the long free paths of sound waves, any electrons' heat and a film's interfaces are left out.", "known_error": "It usually reads low, and it failed its check on films. For about 55 bulk oxide glasses at room temperature, it gave a median 0.8 of the measured value, and 0.65 to 1.1 for eight in ten. About a quarter of those were measured as diffusivities, which we multiplied by our own heat capacities. For 19 oxide and nitride films the median was 0.8 too, but that range was 0.5 to 1.6, and it predicted the changes between one laboratory's films no better than assuming none. In–Zn and In–Ga–Zn oxides read 0.45 to 0.75, and no oxide of Hf or Zr could be checked. Other temperatures are nearly unchecked, and the cold values can be much lower still, as Si₃N₄'s was at 100 K.", "at_300_k_w_per_m_k": 0.587, "along_x_y_and_z_at_300_k_w_per_m_k": [0.596, 0.563, 0.602], "by_temperature_w_per_m_k": {"100 K": 0.315, "150 K": 0.418, "200 K": 0.492, "250 K": 0.547, "300 K": 0.587, "400 K": 0.638, "500 K": 0.668, "600 K": 0.687}}, "dielectric_response": {"method": "Perturbation theory in r²SCAN+rVV10 by our DFT code, on a shifted 2×2×2 mesh, with the ions' part from the harmonic modes at Γ. One soft mode can dominate that part in a cell.", "known_error": "These weren't themselves checked against measurements. In 356 oxide cells both constants were a median 2% above those of a method in VASP, whose static constant erred by about 25% against measured oxides. That one was 1.6 to 1.8 times too high for five of nine films with much La or Zr, and only 0.4 to 0.6 of the four highest measured constants, those of Nb₂O₅, SrTa₂O₆, LaLuO₃ and a bismuth borate.", "electronic_dielectric_constant": 3.77, "static_dielectric_constant": 17.4, "mean_born_charges_e": {"O": -2.3, "Si": 3.62, "Sr": 2.67, "Ta": 5.61, "Zr": 5.15}}, "run_times": ["r²SCAN+rVV10 relaxation, perturbation theory with a field and Allen–Feldman sums in our DFT code (103 atoms): 627 s on 16 vCPUs (AMD EPYC)."]}